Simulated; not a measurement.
{"formula": "Ba2AlSn2", "space_group": "C2/m", "property": "Mössbauer parameters", "of": {"nucleus": "119Sn"}, "method": {"name": "r²SCAN", "program": "dft", "known_error": "In our tests its isomer shifts missed 27 measured ones by 0.12 mm/s on average, and its splittings were typically a quarter off, and too large for tin(II)."}, "notes": ["The parameters are for atoms at rest. Velocities are for the γ ray of 23.87 keV. The splitting has the sign of eQVzz, for the excited level's tabulated quadrupole moment Q of −132 mb (Stone, IAEA, INDC(NDS)-0833, 2021). A site's number counts its element's sites in the structure's order.", "The isomer shift is against CaSnO₃ or SnO₂, from the density at the nucleus by a straight line that is fitted to the measured shifts of 27 sites. How well it ranks similar crystals hasn't been tested.", "Spin–orbit coupling is left out, which can move the gradients at and beside Sn. In our tests it moved some heavy elements' by next to nothing, and Bi's in Bi₂Se₃ by over half."], "structure": {"cell": {"a": 13.147, "b": 4.63, "c": 12.56, "beta": 108.87}, "sites": [["Ba", "4i", 0.0888, 0, 0.4065], ["Ba", "4i", 0.3058, 0, 0.8609], ["Al", "4i", 0.4193, 0, 0.1827], ["Sn", "4i", 0.0385, 0, 0.9045], ["Sn", "4i", 0.3502, 0, 0.3571]], "relaxed_in": "r²SCAN", "starting_structure": "a calculated one from the Alexandria database"}, "values": {"sites": {"Sn1": {"isomer_shift_mm_per_s": 1.87, "quadrupole_splitting_mm_per_s": -1.07, "Vzz_1e21_V_per_m2": 12.1, "asymmetry": 0.65, "Vzz_axis": "towards a neighbouring Sn"}, "Sn2": {"isomer_shift_mm_per_s": 2.07, "quadrupole_splitting_mm_per_s": -0.2, "Vzz_1e21_V_per_m2": 2.34, "asymmetry": 0.38, "Vzz_axis": "along b"}}, "mean_isomer_shift_mm_per_s": 1.97}, "ground_state": {"method": "r²SCAN", "program": "dft", "energy_above_hull_meV_per_atom": 64, "magnetic_order": "none"}, "notes_on_the_results": {"notes": ["By Löwdin's projections, Sn1's valence shell holds 1.28 s and 2.93 p electrons, of which the p orbital along the axis of Vzz holds 0.85 electrons, and the two across it 1.04 each on average; Sn2's valence shell holds 1.39 s and 3.01 p electrons, of which the p orbital along the axis of Vzz holds 1.01 electrons, and the two across it 1.00 each on average. These counts move charge from anions to cations, so they compare only between sites with like neighbours, and to about 0.03 electron. In our tests an imbalance of under 0.2 electron followed the gradient poorly. In a few test crystals an s electron was worth about +3.6 mm/s of shift, and a p electron −0.4."]}, "run_times": {"this_property": ["r²SCAN single point with electric field gradients, 2 runs (10 atoms): 27 s (540 k-points) and 56 s (1,152 k-points) on 16 vCPUs (Intel Xeon).", "r²SCAN single point (10 atoms, 288 k-points): 11 s on 16 vCPUs (AMD EPYC).", "Together these used 25 vCPU-minutes."]}}